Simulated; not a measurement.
{"formula": "La4Ni3C5", "space_group": "C2/m", "property": "optical response and colour of a metal", "method": {"name": "r²SCAN", "program": "dft", "known_error": "In our tests on 21 metals, its reflectance near 633 nm missed the measured one by 4 percentage points in the median, but by 19 to 28 in copper, TiN and AuAl₂, and in an earlier test by 38 in VN."}, "notes": ["The spectrum is that of independent particles, without local fields or spin–orbit coupling. The free electrons' damping isn't calculated, but taken as 0.1 eV. The transitions between bands are smeared by 0.1 eV, and their lifetimes, which would smooth peaks and dips, are left out.", "A reflectance is a flat surface's at normal incidence, and the colour is that of its mirror reflection in daylight. They and ε are means over polarisations. The film is free-standing and has that mean ε, and the sunlight is AM1.5G. The sphere is far smaller than the wavelength, and a value for a range is a mean over photon energy.", "r²SCAN misplaces the f levels of La, so the transitions from or to them are unreliable.", "The lowest plasmon is taken as the first energy at which ε₁ rises through zero with an ε₂ under 2, or under 5 if that zero is sharp. The strongest peak of energy loss can lie far higher. Over 8 eV ε₁ often grazes zero, so the plasmon can be many eV wide, and another zero could have counted. Its energy hasn't been tested against measurement."], "values": {"unscreened_plasma_energy_of_free_electrons_eV": 2.06, "least_unscreened_plasma_energy_over_polarisations_eV": 1.35, "polarisation_of_plasmon_and_onset": "in the direction in which the crystal conducts best", "lowest_plasmon_eV": 12.19, "interband_onset_eV": null, "reflectance_percent": {"450 nm": 40, "550 nm": 45, "633 nm": 47, "650 nm": 48}, "permittivity_at_633_nm": {"ε1": 0.37, "ε2": 14}, "interband_ε2": {"0.5 eV": 59, "0.75 eV": 33, "1 eV": 25, "1.25 eV": 19, "1.5 eV": 17, "2 eV": 14, "3 eV": 7.7, "5 eV": 6.4}, "colour_CIELAB": {"L*": 73, "a*": 1, "b*": 6, "C*": 6}, "sunlight_absorbed_by_an_opaque_piece_percent": 50, "daylight_through_a_10_nm_film_percent": 37, "width_of_hyperbolic_range_eV": 0.0, "absorption_of_a_small_sphere_in_water_um2_per_um3": {"400 to 700 nm": 22, "700 to 1350 nm": 6.8}, "mean_interband_ε2_from_800_to_2500_nm": 28}, "structure": {"cell": {"a": 11.852, "b": 3.84, "c": 9.492, "beta": 110.73}, "sites": [["La", "4i", 0.1032, 0, 0.4059], ["La", "4i", 0.2588, 0, 0.8368], ["Ni", "2a", 0, 0, 0], ["Ni", "4i", 0.4532, 0, 0.1631], ["C", "2b", 0, 0.5, 0], ["C", "4i", 0.3069, 0, 0.3779], ["C", "4i", 0.3951, 0, 0.3201]], "relaxed_in": "r²SCAN", "starting_structure": "a calculated one from the Alexandria database"}, "ground_state": {"method": "r²SCAN", "program": "dft", "energy_above_hull_meV_per_atom": 0, "magnetic_order": "none"}, "notes_on_the_results": {"notes": ["The free electrons' plasma energy is 2.06 eV (2.5 at 30° from c, 2.1 along b and 1.4 at 50° from a). The plasmon is given for light polarised in the direction in which the crystal conducts best. That polarisation's ε₁ first rises through zero at 3.62 eV, but with an ε₂ of 6.2 that is too damped to count as a plasmon. The lowest zero that is sharp, or has little loss, is the plasmon at 12.19 eV.", "For light polarised in the direction in which the crystal conducts best, the ε₂ of the transitions between bands is already over 1 at 0.3 eV, the lowest energy that is looked at, so no onset is given. A clear window, in which it stays under 1 just above the plasmon, is looked for only where the plasmon lies under 5 eV.", "At 633 nm, by axis, ε is −3.2 + 15i at 14° from c, 0.59 + 10i along b and 3.7 + 17i at 35° from a. Depending on the polarisation, the reflectance runs from 41 to 52%, a contrast of 10 points by the unrounded values.", "The absorption of a small sphere of it in water has no strong, clear peak between 0.5 and 5 eV, but rises to 47 μm² per μm³ by 5 eV. The sphere's plasmon needs ε₁ near −3.5 and a small ε₂.", "From 0.3 eV, the lowest energy that is looked at, to 3.64 eV, ε₁ is negative for one polarisation and positive for another, and that is the widest of several such stretches. But to count as hyperbolic it has to be larger in size than ε₂ in both, and no such range is 0.05 eV wide. Within that stretch it comes nearest at 1.12 eV, where ε is −14 + 32i at 28° from c and 6.5 + 12i at 49° from a."]}, "run_times": {"this_property": ["r²SCAN single point with independent-particle optics (12 atoms, 288 k-points, 124 empty bands): 30 min on 16 vCPUs (AMD EPYC)."]}}